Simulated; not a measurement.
{"property": "migration barrier of a dopant or an impurity", "host": "Ta", "host_structure": "bcc", "guest": "B", "defect": "interstitial B", "definition": "The highest point of the lowest path that was found on which the guest can travel without end in at least one direction, counted from the defect's lowest form (a form is a relaxed local minimum). As for diffusion in equilibrium, the path needn't pass through that form, though a guest that starts there has to get out of it first. The guest may take a host atom's site while that atom stays beside it (within 3.3 Å for the lowest form, unless the path has a lower one, and about 4.7 Å on the way). It leaves out the energy to form the defect, and any trapping at others.", "method": "Plane-wave PAW DFT in our DFT code, on the host's r²SCAN lattice, with the supercell fixed and all atoms free. Forms were relaxed from many starts and joined by climbing-image elastic bands, in r²SCAN at 420 eV, in 128 sites with 2×2×2 k-points. In all it took 8 relaxations and 7 bands in r²SCAN. r²SCAN's barrier is from single points on the deciding structures, at 520 eV with 4×4×4 k-points. It has no spin polarisation. There is no zero-point, thermal, spin–orbit or added dispersion term.", "known_errors": "r²SCAN missed 13 measured barriers of H, C, N and O in elemental metals by 0.18 eV on average (at worst 0.60 too high). No compound was checked. The search can miss a lower form or path. A second one, with other random starts and twice the effort, moved 3 of 97 barriers by over 0.1 eV. VASP, on the same structures, came within 0.02 eV of 18 r²SCAN barriers of closed-shell defects in hosts with a gap, on average, and 0.11 at worst.", "migration_barrier_eV": {"r2SCAN": 1.05}, "r2SCAN_barrier_is_for_travel": "in all three dimensions", "directions": {"about": "These are r²SCAN's as relaxed, and those by extent count from form A. Directions and planes are in the conventional cell, and stand for their equivalents, which together may span more dimensions than one path does. All but the lowest had a lighter search, and so are upper bounds.", "r2SCAN_barriers_by_extent_of_travel_eV": {"in all three dimensions": 1.06}}, "path": {"about": "Structures and energies here are r²SCAN's as relaxed, before the final single points, and energies count from form A. A letter stands for all of a form's copies by symmetry, and a hop may be taken either way. Up to five of the lowest forms are listed, with those on the path. Other atoms than those named may lie well off their sites.", "forms": {"A": {"r2SCAN_energy_eV": 0.0, "is": "B between the sites. Nearest to the guest are 6 Ta at 2.10 to 2.27 Å."}, "B": {"r2SCAN_energy_eV": 1.5, "is": "B between the sites. Nearest to the guest are 2 Ta at 2.05 Å."}}, "hops": [{"hop": 1, "between": ["A", "A"], "largest_moves": "B by 1.6 Å", "r2SCAN_energies_along_it_eV": [0.0, 0.5, 1.06, 0.81, 0.2, 0.0], "is_the_highest": true}], "a_sequence_of_hops_that_repeats": [1], "at_the_highest_saddle": "Nearest to the guest are 4 Ta at 2.12 Å."}, "r2SCAN_as_relaxed_by_sites_in_the_supercell_eV": {"128": 1.06}, "structures": {"about": "The cells are the host's r²SCAN ones. The atoms are those within 4.5 Å of the guest, in Å from it, as r²SCAN relaxed them. The saddle needn't lie beside the lowest form.", "space_group": "Im-3m (229)", "conventional_cell_ang": [[3.305, 0.0, 0.0], [0.0, 3.305, 0.0], [0.0, 0.0, 3.305]], "supercell_ang": [[0.0, 13.219, 0.0], [13.219, 0.0, 0.0], [0.0, 0.0, -13.219]], "lowest_form": ["B 0.00 0.00 0.00", "Ta 0.00 2.10 0.00", "Ta 0.00 -2.10 0.00", "Ta -1.60 0.00 -1.61", "Ta 1.60 0.00 -1.61", "Ta 1.61 0.00 1.61", "Ta -1.61 0.00 1.61", "Ta 0.00 1.67 3.29", "Ta 0.00 -1.68 3.29", "Ta 3.30 1.67 0.00", "Ta 3.30 -1.68 0.00", "Ta -3.30 1.67 0.00", "Ta -3.30 -1.68 0.00", "Ta 0.00 1.67 -3.30", "Ta 0.00 -1.68 -3.30", "Ta 1.71 3.39 1.71", "Ta -1.71 3.39 1.71", "Ta 1.71 3.39 -1.71", "Ta 1.71 -3.39 1.71", "Ta -1.71 3.39 -1.71", "Ta 1.71 -3.39 -1.71", "Ta -1.71 -3.39 1.71", "Ta -1.71 -3.39 -1.71"], "highest_saddle": ["B 0.00 0.00 0.00", "Ta -1.93 0.00 0.89", "Ta 0.00 -1.93 -0.89", "Ta 1.93 0.00 0.89", "Ta 0.00 1.93 -0.89", "Ta 0.00 -1.63 2.39", "Ta 0.00 1.63 2.39", "Ta 1.63 0.00 -2.39", "Ta -1.63 0.00 -2.39", "Ta -3.36 -1.69 -0.84", "Ta 3.36 -1.69 -0.84", "Ta -1.69 -3.36 0.84", "Ta 1.69 -3.36 0.84", "Ta -3.36 1.69 -0.84", "Ta 3.36 1.69 -0.84", "Ta -1.69 3.36 0.84", "Ta 1.69 3.36 0.84", "Ta 0.00 -1.65 -4.09", "Ta 0.00 1.65 -4.09", "Ta 1.65 0.00 4.09", "Ta -1.65 0.00 4.09"]}, "warnings_in_any_run_including_those_set_aside": {"cutoff_below_recommended": "The cutoff of 420 eV is below the recommended 500 eV."}, "run_times": ["a stretch of the search, which is many r²SCAN relaxations and elastic bands, in our DFT code (129 atoms): 5,537 s on 32 vCPUs (AMD EPYC).", "r²SCAN single point, at the higher cutoff and on the finer mesh, in our DFT code, 2 runs (129 atoms): 371 to 452 s each on 16 vCPUs (AMD EPYC)."]}